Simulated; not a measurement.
{"what": "Modifying a surface, as before an etch: added F, on bare Cu(110)", "coverage": "2 F atoms in the cell, which is 2.8 per nm², or 1/4 for each (1×1) cell of the unreconstructed face", "series": "The coverage changes, through 1, 2, 4, 6, 8, 12 and 16 in the cell.", "method": "Plane-wave PAW DFT in our DFT code, with a smooth cutoff centred on 570 eV, a Γ-centred 3×5 mesh, a dipole correction, and Gaussian smearing of 0.2 eV, extrapolated to zero. Slabs and gases were relaxed in r²SCAN+rVV10. RPBE and rev-vdW-DF2 are single points on the r²SCAN+rVV10 structures and lattice, and of those only rev-vdW-DF2 has dispersion. The cell keeps the untreated lattice, so a modified layer can be strained. Energies have no zero-point, thermal or spin–orbit terms, and none is a barrier. Each slab's energy had a search for lower electronic states, spin-polarised ones included. Each gas is the lowest of a few shapes, in each functional's own lowest spin, which needn't be the measured ground state.", "starting_surface": "Cu₆₄, over 71.7 Å². The slab was cut from the bulk crystal, with 8 atomic layers. The lowest 3 are held at the bulk's places.", "search": "Basin hopping with short anneals, on the learned potentials PET-MAD-XS and PET-MAD-S (1.6), which have no spin, tried 6,377 structures, with the added atoms on the surface, in its bonds and beneath it. The lowest structures with other added elements were also tried here, first on a learned potential. The surface's own atoms could move, but none was added or lost. A structure didn't count if a molecule had come off, if two like added atoms had bonded, if one lay among the held atoms, or if it stood over 6 Å above the starting top. DFT calculated 15 of them and relaxed 4, with PET-MAD-S choosing the optimiser's steps. DFT ranked them without spin, apart from the few that had a search for lower states, and then tried 2 of the others again with spin. The lowest in this cell needn't be the real surface's form, nor one that it can reach.", "known_errors": "This kind's check against measurements passed for structures, and missed for energies and levels. In r²SCAN+rVV10, 25 bond lengths of adatoms on metals, Si and Ge were off by a mean 1.3% (0.03 Å), and the commonest site was right in all 30 layers, though for I on Ni(100) the lowest structure was a rebuilt one, and not the measured overlayer. It overbound H, O, Cl and I on metals by a mean 12% of the bond to the free atom (0.41 eV in 14 cases, against a mark of 8%), and by 28% in the four with a halogen. On those 14, rev-vdW-DF2 erred by 12% and RPBE by 5%. They take the lowest calculated coverage, which can be below the measured one. In r²SCAN+rVV10, eight changes of a work function, ionisation energy or electron affinity were off by a mean 38% (0.51 eV, against a mark of 25%), and 11 of 12 measured signs were right. The largest error was 87% (2.6 eV), for O on diamond, where the search found a rebuilt layer that the real surface needn't have. Against nine measured enthalpies of reactions among main-group gases, the bare electronic energies were off by a mean 2% (0.16 eV) in r²SCAN+rVV10, 8% in RPBE, 5% in rev-vdW-DF2 and 2% in HSE06. Against four of tungsten's fluorides, which also lack spin–orbit coupling, r²SCAN+rVV10 overbound by a mean 7% (0.9 eV). Removal energies haven't been checked against measurements, and aren't etch rates. They can jump by several eV between coverages, with how well the hole heals. Of about 1,600 whose remaining atoms another calculation also reached, a fifth were over 10% lower with the rest in its lowest known form. RPBE's removal energies can be far below the others'. In one test each on Si, TiN and HfO₂, relaxing the slabs in RPBE at its own volume raised them by 1, 5 and 19% (up to 0.65 eV), which closed under a fifth of that difference. A second search, twice as hard and from another seed, ended over 0.05 eV a cell above or below the first in 3 of 78 plain overlayers, and in 33 of 76 rebuilt layers. Those 33 differed by a median 3% of the mean reaction energy (0.04 eV), and four by over 10%. On the same structures and one k-point, VASP differed from our DFT code by a mean 0.7% in both 173 reaction energies (0.01 eV) and 100 removal energies (0.03 eV).", "lowest_structure_in_r²SCAN+rVV10": "The added atoms lie on the surface, and break none of its back bonds.", "reaction_energies_eV (negative is downhill)": [{"reaction": "1/2 F₂(g) → F(surface)", "mean_from_the_starting_surface": {"r²SCAN+rVV10": -3.46, "RPBE": -2.87, "rev-vdW-DF2": -3.14}, "methods_on_its_sign": "they agree", "mean_from_1_to_2_in_the_cell": {"r²SCAN+rVV10": -3.46, "RPBE": -2.87, "rev-vdW-DF2": -3.13}}, {"reaction": "F(g) → F(surface)", "mean_from_the_starting_surface": {"r²SCAN+rVV10": -4.32, "RPBE": -3.85, "rev-vdW-DF2": -4.31}, "methods_on_its_sign": "they agree"}, {"reaction": "HF(g) → F(surface) + 1/2 H₂(g)", "mean_from_the_starting_surface": {"r²SCAN+rVV10": -0.65, "RPBE": -0.17, "rev-vdW-DF2": -0.43}, "methods_on_its_sign": "they agree"}], "taking_off_an_atom": {"about": "The energy to take one atom of the surface into the gas, alone or with ligands from within 5 Å. PET-MAD-S ranked up to 12 unlike atoms that have enough within that reach, mostly with only their own and the nearest others, and DFT relaxed what the easiest of those left behind. That had no further search, so each value is an upper bound on its reaction's energy in this cell. A lone atom was taken from a modified site. Bonds and moves are net changes, since a like atom can drop into the hole. Only these products were tried.", "from_this_surface": [{"leaves_as": "Cu(g)", "its_unpaired_electrons_in_r²SCAN+rVV10": 1, "energy_eV": {"r²SCAN+rVV10": 4.63, "RPBE": 3.43, "rev-vdW-DF2": 4.02}, "methods_on_the_sign": "they agree", "bonds_cut": {"Cu–Cu": 7, "Cu–F": 1}, "net_bonds_gained_by_the_rest": {"Cu–F": 1}, "atoms_tried": 1, "largest_move_of_the_rest_Å": 2.02, "with_the_rest_in_its_lowest_known_form": {"about": "Another calculation reached a lower structure of the remaining atoms, by taking CuF₂ off the surface with added F (4 in the cell). Getting there from this one may take several hops, which weren't calculated.", "energy_eV": {"r²SCAN+rVV10": 4.5, "RPBE": 3.26, "rev-vdW-DF2": 3.9}}}, {"leaves_as": "CuF(g)", "its_unpaired_electrons_in_r²SCAN+rVV10": 0, "energy_eV": {"r²SCAN+rVV10": 4.48, "RPBE": 2.98, "rev-vdW-DF2": 3.74}, "methods_on_the_sign": "they agree", "bonds_cut": {"Cu–Cu": 7, "Cu–F": 1}, "its_ligands": "It had 1 of its 1 ligand already.", "atoms_tried": 5, "largest_move_of_the_rest_Å": 0.12}, {"leaves_as": "CuF₂(g)", "its_unpaired_electrons_in_r²SCAN+rVV10": 1, "energy_eV": {"r²SCAN+rVV10": 4.69, "RPBE": 3.14, "rev-vdW-DF2": 4.08}, "methods_on_the_sign": "they agree", "bonds_cut": {"Cu–Cu": 7, "Cu–F": 4}, "its_ligands": "It had none of its 2 ligands, and took 2 from other atoms.", "atoms_tried": 2, "largest_move_of_the_rest_Å": 0.14}], "from_the_starting_surface": [{"leaves_as": "Cu(g)", "its_unpaired_electrons_in_r²SCAN+rVV10": 1, "energy_eV": {"r²SCAN+rVV10": 4.51, "RPBE": 3.31, "rev-vdW-DF2": 3.91}, "methods_on_the_sign": "they agree", "bonds_cut": {"Cu–Cu": 7}, "atoms_tried": 3, "largest_move_of_the_rest_Å": 0.06}]}, "the_modified_layer": {"about": "All in r²SCAN+rVV10, as means over each group. For the surface's own atoms, two numbers are the values before and after the modification. Bonds are judged by distance. A back bond joins two of the starting surface's atoms, other than H and terminal groups, and counts as broken once it's 25% longer or another atom has gone into it. ICOHP (more negative for a stronger covalent bond, and not a bond energy) and the bond order ICOBI come from our DFT code's own, still provisional projection, and compare only between bonds of the same elements. Bader's charges are left out where their basins are in doubt. Löwdin's depend on the projection, and show only trends.", "added_atoms": [{"atoms": "2 F, bonded to 2 Cu", "height_over_those_Å": 1.42, "Bader_charge_e": -0.71, "Löwdin_charge_e": -0.67, "F–Cu": {"length_Å": 1.925, "ICOHP_eV": -1.62, "ICOBI": 0.17}}], "lowest_and_highest_added_atom_over_the_starting_top_Å": [1.5, 1.5], "mean_distance_to_the_nearest_like_added_atom_Å": {"F": 6.17}, "the_surface's_atoms": [{"atoms": "4 Cu, bonded to 1 F of the added atoms", "rise_Å": 0.08, "Bader_charge_e": [0.0, 0.29], "change_of_Löwdin_charge_e": 0.26, "back_bonds_an_atom": {"before": 7.0, "kept": 7.0}, "kept_back_bonds": {"to": "Cu", "length_Å": [2.474, 2.519], "ICOHP_eV": [-0.93, -0.83], "ICOBI": [0.142, 0.128]}}], "broken_back_bonds_in_the_cell": 0}, "levels_eV": {"work_function_before_and_after": {"r²SCAN+rVV10": [4.54, 5.52], "RPBE": [4.3, 5.25], "rev-vdW-DF2": [4.73, 5.68]}, "its_change": {"r²SCAN+rVV10": 0.98, "RPBE": 0.96, "rev-vdW-DF2": 0.95}}, "other_structures": {"others_that_r²SCAN+rVV10_relaxed_to_within_0.01_to_0.2_eV_a_cell": 1, "some_with_other_sites_or_bonds (which needn't be the next lowest)": [{"r²SCAN+rVV10_energy_above_this_one_eV_a_cell": 0.58, "added_atoms": "2 F bonded to 2 Cu. Broken bonds of the surface's own: 6. New ones: 4."}]}, "structure": {"about": "Relaxed in r²SCAN+rVV10, in Cartesian Å, and without its 32 deepest atoms.", "cell": [[10.07, 0.0, 0.0], [0.0, 7.121, 0.0], [0.0, 0.0, 28.0]], "added": ["F 8.81 7.12 12.22", "F 3.77 3.56 12.22"], "others": ["Cu 7.51 7.12 10.80", "Cu 2.47 3.56 10.80", "Cu 0.04 7.12 10.80", "Cu 5.07 3.56 10.80", "Cu 5.02 0.00 10.69", "Cu 10.06 3.56 10.69", "Cu 2.53 7.12 10.69", "Cu 7.56 3.56 10.69", "Cu 6.29 1.78 9.57", "Cu 1.26 1.78 9.57", "Cu 6.29 5.34 9.57", "Cu 1.26 5.34 9.57", "Cu 8.81 1.77 9.53", "Cu 3.77 5.34 9.53", "Cu 3.77 1.79 9.53", "Cu 8.81 5.35 9.53", "Cu 5.04 3.56 8.31", "Cu 0.01 0.00 8.31", "Cu 7.54 0.00 8.31", "Cu 2.51 3.56 8.31", "Cu 10.07 3.56 8.26", "Cu 5.03 7.12 8.26", "Cu 7.55 3.56 8.26", "Cu 2.52 7.12 8.26", "Cu 8.81 1.77 7.03", "Cu 3.78 5.33 7.03", "Cu 8.81 5.35 7.03", "Cu 3.78 1.79 7.03", "Cu 6.29 1.78 7.02", "Cu 6.29 5.34 7.02", "Cu 1.26 1.78 7.02", "Cu 1.26 5.34 7.02"]}, "run_times": ["r²SCAN+rVV10 relaxation of the starting surface in our DFT code, with other functionals' single points (64 atoms): 1,625 s on 16 vCPUs (AMD EPYC).", "r²SCAN+rVV10 relaxations of a gas in our DFT code, with other functionals' single points, 7 runs (1 to 3 atoms): 29 to 1,851 s each on 8 vCPUs (AMD EPYC, Intel Xeon).", "relaxations with the treatment undone, on the learned potential PET-MAD-S (1.6): 40 s on 32 vCPUs (AMD EPYC).", "r²SCAN+rVV10 relaxations of the surfaces that products leave behind, in our DFT code, with other functionals' single points, 2 runs (63 to 65 atoms): 877 to 2,670 s each on 32 vCPUs (AMD EPYC, Intel Xeon).", "basin hopping on the learned potentials PET-MAD-XS and PET-MAD-S (1.6), 2 runs (66 atoms): 529 to 743 s each on 16 vCPUs (AMD EPYC, Intel Xeon).", "r²SCAN+rVV10 relaxations of a coverage's candidates in our DFT code, with other functionals' single points, 3 runs (66 atoms): 1,005 to 2,554 s each on 32 vCPUs (AMD EPYC, Intel Xeon).", "relaxations with a learned potential, and not DFT (66 atoms): 2 s on one shared H100."]}